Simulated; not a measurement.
{"reaction": "CoCl2 → CoCl + Cl", "what": "Loss of Cl from cobalt dichloride as a radical, in the gas", "about": "Each species is calculated as one uncharged molecule in vacuum, in its lowest form found, whatever its form in a real solid, liquid or vapour. Molecules are chosen to fill series, and some have never been made.", "series": ["Loss of Cl from MCl2 as a radical, in the gas", "Loss of X from CoX2 as a radical, in the gas", "Loss of Cl from CoClₙ as a radical, in the gas"], "method": {"program": "The DFT code, in Gaussian basis sets, with all electrons and scalar relativity (X2C).", "structures": "Shapes, conformers and spins were searched with the learned potential OrbMol-v2. The lowest few of each spin were then relaxed in PBE0-D3(BJ), which also gave the harmonic vibrations. That used x2c-TZVPPall on C and H, and the energies' basis on other atoms.", "energies": "Single points on those structures, each with a search for lower electronic states, in x2c-TZVPPall (quadruple zeta from K on) with added diffuse functions, and with no counterpoise correction. Open shells are unrestricted, and so is a singlet where that lowers it. Each species has the spin that is lowest in ωB97M-V, which is the main method. ωB97M(2) is a double hybrid. Its second-order term can fail badly for a partly filled d shell, above all in the first row.", "CCSD(T)": "On restricted Hartree–Fock orbitals, in x2c-TZVPPall, plus MP2's change on going to x2c-QZVPPall with added diffuse functions. Hf to Hg instead have cc-pwCVTZ-PP and cc-pwCVQZ-PP, with core potentials. The valence is correlated, with any shells just under it, and the rest is frozen. It isn't extrapolated to a complete basis.", "thermal_terms": "An ideal gas at 1 bar, of rigid rotors with PBE0-D3(BJ)'s unscaled harmonic vibrations. The entropy of modes under about 100 cm⁻¹ is damped by Grimme's formula. Only one conformer counts, so entropies and free energies of floppy molecules are rough. All the methods share these terms, and the spin–orbit shift.", "charges_and_bond_orders": "Intrinsic charges and spin populations come from the DFT code's own form of intrinsic atomic orbitals, and bond orders are Wiberg–Mayer indices in similar orbitals.", "spin_orbit_coupling": "Only degenerate radicals' first-order lowering is counted, from their PBE0 orbitals, or for a free atom from the DFT code's built-in PBE atom."}, "check_against_measurements": "On 30 measured transition metals' bond enthalpies (nearly all to F, Cl or methyl, and none of them to Zr or Hf), ωB97M-V is off by a mean of 18 kJ/mol (4.8%), and passes the marks that were set beforehand. Its changes between like molecules are 23% off, and 47 of the 49 clear ones have the right sign. The other methods' mean errors are PBE0-D3(BJ) 3.7%, r²SCAN-D4 6.2%, ωB97M(2) 5.3%, CCSD(T) 3.8% on 25. CCSD(T)'s leaves out 1 case with a free Cu atom or opposed spins, withheld by a rule made after this check showed that such values can be far off.", "check_of_the_search": "Of 139 random reactions that were searched again, with 2.5 times the effort and other random starts, 0 of 263 species and 2 of 32 saddles came out over 4 kJ/mol lower. The largest fall in a barrier was 41 kJ/mol (13%). The reaction enthalpies moved by a mean of 0.1 kJ/mol (0.04%). That leaves out 1 whose repeat hadn't ended.", "doubts": ["Some of these results are doubtful; see the notes after them."], "products_less_reactants": {"enthalpy_at_298_K_kJ_per_mol": {"ωB97M-V": 410.1, "PBE0-D3(BJ)": 417.9, "r²SCAN-D4": 425.8, "ωB97M(2)": 404.0, "CCSD(T)": 427.7}, "agreement": "The 5 values agree on its sign. They span 24 kJ/mol, or 6% of ωB97M-V's.", "its_parts_kJ_per_mol": {"ωB97M-V electronic energy": 419.2, "spin–orbit shift": -6.2, "PBE0-D3(BJ) zero-point energy": -3.7, "heating to 298 K": 0.8}, "PBE0-D3(BJ)_entropy_at_298_K_J_per_mol_K": 122, "ωB97M-V_Gibbs_energy_at_1_bar_kJ_per_mol": {"298 K": 374, "500 K": 348, "700 K": 322}, "D3(BJ)_dispersion's_part_of_PBE0's_value_kJ_per_mol": 3.3}, "the_broken_bond_in_PBE0-D3(BJ)": {"ligand": "Cl", "distances_Å": {"Co–Cl": 2.078}, "bond_order": 0.7, "relaxed_force_constant_N_per_m": 259, "ligand's_intrinsic_charge_e": -0.57, "ligand's_Bader_charge_e": -0.56, "electronic_energy_to_part_the_unrelaxed_fragments_kJ_per_mol": 427, "their_relaxation_afterwards_kJ_per_mol": {"the rest": 0, "the ligand": 0}}, "ceilings_on_the_rate": {"method": "A rough ceiling, as no path was searched: the equilibrium constant, times the rate at which the two products would rejoin if every collision of hard spheres 5 Å across did so, and at most kT/h. A barrier to rejoining, a change of spin or the need to line up makes the real rate lower, perhaps by powers of ten. It's the forward rate alone, in the high-pressure limit, so a small molecule at a reactor's pressure can be far slower, and a surface far faster. The rates aren't checked against measurements, and an error of 10 kJ/mol changes one 8-fold at 300 °C. The methods share their entropies, whose error can be tenfold too, and isn't in the spread.", "200 °C": {"log10_of_the_rate_per_s": {"ωB97M-V": -28.9, "PBE0-D3(BJ)": -29.8, "r²SCAN-D4": -30.6, "ωB97M(2)": -28.2, "CCSD(T)": -30.8}, "spread_across_methods_in_powers_of_ten": 2.6, "in_ωB97M-V": {"set_by": "the products' parting", "ΔH_kJ_per_mol": 410, "log10_of_the_prefactor_of_exp(−ΔH/RT)_per_s": 16.3}}, "300 °C": {"log10_of_the_rate_per_s": {"ωB97M-V": -21.0, "PBE0-D3(BJ)": -21.7, "r²SCAN-D4": -22.4, "ωB97M(2)": -20.4, "CCSD(T)": -22.6}, "spread_across_methods_in_powers_of_ten": 2.2, "in_ωB97M-V": {"set_by": "the products' parting", "ΔH_kJ_per_mol": 410, "log10_of_the_prefactor_of_exp(−ΔH/RT)_per_s": 16.3}}, "400 °C": {"log10_of_the_rate_per_s": {"ωB97M-V": -15.4, "PBE0-D3(BJ)": -16.0, "r²SCAN-D4": -16.6, "ωB97M(2)": -15.0, "CCSD(T)": -16.8}, "spread_across_methods_in_powers_of_ten": 1.8, "in_ωB97M-V": {"set_by": "the products' parting", "ΔH_kJ_per_mol": 410, "log10_of_the_prefactor_of_exp(−ΔH/RT)_per_s": 16.4}}}, "species": [{"species": "CoCl2", "name": "cobalt dichloride", "formula": "Cl2Co", "spin": "quartet", "⟨S²⟩_in_ωB97M-V": 3.762, "spins_tried": ["doublet", "quartet"], "starts_relaxed": {"by the learned potential": 14, "by DFT, until clearly higher": 7}, "in_PBE0-D3(BJ)": {"bonds_to_the_centre": [{"ligand": "Cl", "count": 2, "distances_Å": {"Co–Cl": 2.078}, "bond_order": 0.7, "relaxed_force_constant_N_per_m": 259, "ligand's_intrinsic_charge_e": -0.57}], "angles_degrees": {"Cl–Co–Cl": [180]}, "centre's_charge_e": {"intrinsic": 1.14, "Bader": 1.13}, "centre's_intrinsic_spin_population": 2.72, "dipole_moment_D": 0.0, "highest_filled_level_eV": -8.91, "orbital_gap_eV": 5.1, "zero_point_energy_kJ_per_mol": 6.2, "entropy_at_298_K_J_per_mol_K": 286, "strongest_harmonic_infrared_bands_[cm⁻¹,km/mol]": [[517, 136]], "atoms_Å": "Co 0.000 0.000 0.000; Cl 1.914 -0.269 0.765; Cl -1.914 0.269 -0.765"}}, {"species": "CoCl", "name": "cobalt monochloride", "formula": "ClCo", "spin": "triplet", "⟨S²⟩_in_ωB97M-V": 2.087, "spins_tried": ["singlet", "triplet", "quintet"], "electronic_energies_of_other_low_spins_over_this_one_kJ_per_mol": {"quintet": {"ωB97M-V": 61.6, "PBE0-D3(BJ)": 35.1, "r²SCAN-D4": 47.2, "ωB97M(2)": 61.0}, "broken-symmetry singlet (a mixture of spins, with ⟨S²⟩ = 1.00 in ωB97M-V)": {"ωB97M-V": 78.0, "PBE0-D3(BJ)": 75.9, "r²SCAN-D4": 90.9, "ωB97M(2)": 71.0}}, "starts_relaxed": {"by the learned potential": 26, "by DFT, until clearly higher": 3}, "in_PBE0-D3(BJ)": {"bonds_to_the_centre": [{"ligand": "Cl", "count": 1, "distances_Å": {"Co–Cl": 2.074}, "bond_order": 0.76, "relaxed_force_constant_N_per_m": 228, "ligand's_intrinsic_charge_e": -0.57}], "centre's_charge_e": {"intrinsic": 0.57, "Bader": 0.59}, "centre's_intrinsic_spin_population": 1.94, "dipole_moment_D": 4.77, "highest_filled_level_eV": -6.14, "orbital_gap_eV": 3.06, "zero_point_energy_kJ_per_mol": 2.5, "entropy_at_298_K_J_per_mol_K": 243, "strongest_harmonic_infrared_bands_[cm⁻¹,km/mol]": [[418, 27]], "atoms_Å": "Co 0.000 0.000 0.000; Cl 0.213 0.834 1.887"}}, {"species": "Cl", "name": "chlorine atom", "formula": "Cl", "smiles": "[Cl]", "spin": "doublet", "⟨S²⟩_in_ωB97M-V": 0.752}], "notes_on_the_results": {"doubts": ["CCSD(T) is unsure for CoCl, whose T1 diagnostic is 0.065."]}, "run_times": ["search over shapes, conformers and spins, with the learned potential OrbMol-v2, 2 runs (2 to 3 atoms): 10 to 11 s each on 4 vCPUs (AMD EPYC).", "PBE0-D3(BJ) relaxations and vibrations, in the DFT code, 3 runs (1 to 3 atoms): 5 to 777 s each on 4 vCPUs (AMD EPYC, Intel Xeon).", "single points in four functionals, with PBE0's charges and bond orders, in the DFT code, 5 runs (1 to 3 atoms): 7 to 87 s each on 4 vCPUs (AMD EPYC, Intel Xeon).", "CCSD(T) in a triple-zeta basis, and MP2 in a quadruple-zeta one, in the DFT code, 3 runs (1 to 3 atoms): 4 to 91 s each on 4 vCPUs (AMD EPYC).", "PBE0-D3(BJ) single points of the two unrelaxed fragments, in the DFT code (2 atoms): 6 s on 4 vCPUs (AMD EPYC)."]}